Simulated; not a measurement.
{"formula": "Co2(SO4)3", "space_group": "P-1", "property": "orbital make-up of the electronic states", "method": {"name": "r²SCAN+U (U = 2.3 eV on Co), with Löwdin's projections of the states", "program": "our DFT code", "known_error": "In our tests on eleven compounds of Cr to Ni, VASP's U, which acts on other orbitals than our DFT code's, gave the d states 1 to 9 points more of the valence edge, in one made the lowest empty state another band's, and moved the d states' centre up by up to 0.4 eV and the anion's p down by up to 0.6 in the five where those were compared, while another choice of orbitals often changes a share by 10 to 60% of itself."}, "notes": ["Our DFT code projects the states on free atoms' orbitals, made orthogonal by Löwdin's method, and our own script averages over energy, so counts and shares are approximate.", "A shell's centre is the mean energy of the middle 80% of its filled states, over all its element's atoms, and its marks are the means around their 10% and 90% points. Its count includes its share of the bonds, so a formally empty shell has one too.", "What a shell has below the lowest energy that is counted, as in the 2s bands of N, O and F, is left out, so its count can be short.", "Energies are from the valence-band top, and states are counted down to −12 eV. A shell may have gaps between its marks, so its centre is a mean and needn't be a level. Weight in a distant band can pull a mark far out, and the centre too.", "The U lowers the filled states of the shell that it acts on and raises the empty ones, so these figures depend on its size.", "The shares of the highest filled and the lowest empty state are means over any states that are degenerate with them. Those within 0.3 eV can differ, since a flatter band nearby can outweigh that state.", "The rest of the states lies in shells that aren't named, such as most elements' outer s, or in no orbital, as between the atoms. Most metals' empty p shells aren't projected on, so their neighbours' counts and shares take in part of that weight.", "The remaining notes are on the crystal's structure and ground state.", "In our tests on oxides, the gap in r²SCAN with a U missed measured ones by 0.5 eV on average, and was about as often too wide as too narrow.", "r²SCAN+U can choose the wrong magnetic order, or give one to a crystal that really has none.", "With a U, an order of the d orbitals can distort a crystal far more than it really does."], "caution": "The crystal's structure or ground state is in some doubt; see the notes after the results.", "structure": {"cell": {"a": 8.097, "b": 8.165, "c": 8.714, "alpha": 62.54, "beta": 63.46, "gamma": 60.75}, "sites": [["Co", "2i", 0.1419, 0.1437, 0.0688], ["Co", "2i", 0.3524, 0.3517, 0.4528], ["S", "2i", 0.0373, 0.7463, 0.2518], ["S", "2i", 0.2463, 0.5506, 0.7441], ["S", "2i", 0.4641, 0.0337, 0.2488], ["O", "2i", 0.016, 0.7984, 0.0722], ["O", "2i", 0.1178, 0.7488, 0.7604], ["O", "2i", 0.1232, 0.8749, 0.2384], ["O", "2i", 0.1605, 0.2191, 0.6142], ["O", "2i", 0.1644, 0.5374, 0.3003], ["O", "2i", 0.1993, 0.3975, 0.9117], ["O", "2i", 0.221, 0.5392, 0.5916], ["O", "2i", 0.2657, 0.1268, 0.2198], ["O", "2i", 0.3839, 0.9801, 0.924], ["O", "2i", 0.4551, 0.5242, 0.7066], ["O", "2i", 0.4767, 0.8361, 0.3821], ["O", "2i", 0.4838, 0.1587, 0.3126]], "relaxed_in": "r²SCAN+U (U = 2.3 eV on Co)", "starting_structure": "a guess, made by putting other elements into another crystal's structure, and relaxing or resizing it with learned potentials"}, "values": {"filled_shells": {"Co 3d": {"electrons_per_atom": 6.7, "centre_eV": -4.87, "lower_mark_eV": -7.8, "upper_mark_eV": -1.4}, "S 3p": {"electrons_per_atom": 1.2, "centre_eV": -6.26, "lower_mark_eV": -7.8, "upper_mark_eV": -3.0}, "O 2p": {"electrons_per_atom": 4.9, "centre_eV": -3.06, "lower_mark_eV": -7.6, "upper_mark_eV": -0.4}}, "shares_within_0.3_eV_of_the_valence_band_top_percent": {"O 2p": 93, "Co 3d": 6, "the rest": 1}, "shares_within_0.3_eV_of_the_conduction_band_bottom_percent": {"Co 3d": 80, "O 2p": 18, "S 3p": 1, "the rest": 1}, "shares_of_the_highest_filled_state_percent": {"O 2p": 92, "Co 3d": 7, "the rest": 1}, "shares_of_the_lowest_empty_state_percent": {"Co 3d": 81, "O 2p": 17, "S 3p": 1, "the rest": 1}}, "ground_state": {"method": "r²SCAN+U", "program": "our DFT code", "energy_above_hull_meV_per_atom": 29, "magnetic_order": "antiferromagnetic", "kind_of_order_is_decided_in_this_method": false}, "notes_on_the_results": {"notes": ["The remaining notes are on the crystal's structure and ground state.", "The crystal's relaxation began in space group R-3 with 34 atoms in the primitive cell, and didn't keep that symmetry.", "The electrons with a U may settle in several states, and this is the lowest that a search found in this cell."]}, "run_times": {"this_property": ["Our DFT code, r²SCAN+U single point with density of states (34 atoms, 4×4×4 k-mesh, 8×8×8 k-mesh for the density of states, spin-polarised): 8.2 min on 16 vCPUs (AMD EPYC)."]}}